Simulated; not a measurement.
{"formula": "Sm2SiCl2", "space_group": "P-3m1", "property": "band gap", "method": {"name": "HSE06, without phonons or spin–orbit coupling", "program": "our DFT code", "known_error": "In our tests on six semiconductors with 4f electrons in the core, HSE06's gap was narrower than the measured one, mostly an edge of absorption, by 0.35 eV on average and by up to 0.6."}, "notes": ["Real 4f levels can lie within the gap, and absorb light below it.", "The remaining notes are on the crystal's structure and ground state.", "Sm is calculated as trivalent, with its 4f electrons held in the core, so their moment and levels are left out. Its PAW file is pslibrary's, regenerated with an added f projector that was set by agreement with VASP.", "Sm's empty 4f level may really lie below the conduction band, and narrow the gap. Sm is really divalent in salts such as its diiodide, but is held trivalent here. So this crystal may really lie above a mixture that holds Sm²⁺."], "caution": "The crystal's structure or ground state is in some doubt; see the notes after the results.", "values": {"band_gap_eV": 0.24, "gap_type": "indirect", "valence_top_at": "Γ", "conduction_bottom_at": "M", "least_direct_gap_eV": 0.66, "least_direct_gap_at": "M"}, "structure": {"cell": {"a": 4.148, "c": 9.161}, "sites": [["Sm", "2d", "1/3", "2/3", 0.1811], ["Si", "1a", 0, 0, 0], ["Cl", "2d", "1/3", "2/3", 0.6489]], "relaxed_in": "r²SCAN+rVV10", "starting_structure": "a calculated one from the Open Quantum Materials Database"}, "ground_state": {"method": "r²SCAN+rVV10", "program": "our DFT code", "energy_above_hull_meV_per_atom": 15, "band_gap_eV": 0.0, "magnetic_order_without_4f_moments": "none"}, "notes_on_the_results": {"notes": ["The remaining notes are on the crystal's structure and ground state.", "The ground state's bands, in r²SCAN+rVV10, touch or overlap only slightly, and that functional can close a real gap."]}, "run_times": {"this_property": ["Our DFT code, HSE06 single point with band energies, 2 runs (5 atoms, 144 k-points): 68 s (bands at 6 k-points) and 82 s (bands at 5 k-points) on 16 vCPUs (Intel Xeon)."]}}